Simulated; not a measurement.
{"material": "amorphous SiO₂/largely crystalline HfO₂ with an oxide layer of 75% In and 25% Lu", "family": "dipole layers between amorphous silica and largely crystalline hafnia", "design": {"dopant": "In", "codopant": "Lu", "share": 25}, "added_cations_1e14_per_cm2": {"In": 5.44, "Lu": 1.81}, "method": "Learned potentials made this structure. NEP89 quenched the two films, and PET-MAD relaxed them, and then, with every mass set to 25 u, melted the middle of the stack at 5000 K, held it at 3200 K for 4.5 ps, cooled it to 1400 K in 9 ps and then to 100 K, and relaxed it. r²SCAN at 500 eV (PAW, Γ point, dipole correction) then relaxed it for up to 12 steps, towards 0.12 eV/Å. Atoms tagged 0 stayed where the potentials put them, and those tagged 2 moved as one body. The undoped stacks' and crystalline oxides' values were calculated beforehand in the DFT code, with the same PAW files. A threshold shift is the vacuum step of a blank, which is the same stack with a layer of HfO₂, less this stack's.", "check_against_measurements": "This method missed its check: for six elements, differences between mean shifts were 0.32 V off, where 0.25 was allowed and predicting no change gives 0.44. That supports a large change's direction, and not its size. The other quantities are unchecked. No measured shift was compared for In. No measured shift was compared for Lu.", "limits": "There is no silicon channel, gate metal or fixed charge, and the layer was put at the interface by hand. The potentials have no explicit long-range electrostatics. PET-MAD's energies favour large dipoles more than r²SCAN's do, so it probably exaggerates differences between layers. The slab's free faces can set its gap. The melt's height is fixed by an assumed volume for each oxide, which the added thickness mostly repeats.", "note": "This is one small glass. Its step scatters from glass to glass by 0.6 to 1.2 V, depending on the layer, so only the mean of many is a prediction. A state's shares are as the DFT code divides it among the atoms, and another division would give other shares.", "zero_of_the_shifts": "The blank only adds HfO₂ to HfO₂, which should shift nothing, yet its vacuum step lies 0.26 ± 0.05 V from that of the stack with no layer, for an unknown cause. So the zero of these shifts is unsure by about that much, and those from the blank were mostly more negative than the measured ones. This layer's mean shift is negative from the blank and positive from the stack with no layer, so the calculation doesn't show which way it moves a threshold.", "threshold_shift_of_all_cells_V": {"mean": -0.205, "standard_error": 0.072, "cells": 127, "mean_from_the_stack_with_no_layer": 0.057}, "r2SCAN": {"vacuum_step_hafnia_less_silica_eV": -1.095, "slab_gap_eV": 3.219, "highest_filled_state_shares": {"O": 0.94, "Si": 0.0, "Hf": 0.05, "In": 0.01, "Lu": 0.0}, "lowest_empty_state_shares": {"O": 0.57, "Si": 0.03, "Hf": 0.05, "In": 0.34, "Lu": 0.01}, "threshold_shift_V": -0.398, "largest_force_left_eV_per_angstrom": 0.091, "dopants": {"In": {"effective_coordination_number": 4.81, "oxygen_bond_angstrom": 2.131, "share_of_its_oxygens_on_Si": 0.26, "share_of_its_oxygens_on_Hf": 0.83}, "Lu": {"effective_coordination_number": 5.46, "oxygen_bond_angstrom": 2.201, "share_of_its_oxygens_on_Si": 0.55, "share_of_its_oxygens_on_Hf": 0.55}}, "Si_O_Si_bridges": 43, "oxygens_on_one_Si": 10, "O_O_bonds": 0}, "HSE06_on_that_structure": {"vacuum_step_hafnia_less_silica_eV": -1.179, "slab_gap_eV": 4.27}, "structure_from_the_learned_potentials": {"cell_angstrom": [10.5, 10.5, 29.0], "elements": "O Si Si O O Si Si O O Si O O Si O O O O O Si O O O O O O O O O Si O O Si O O O Si Si O O O Si O O O Si O O Si O O Si Si Si O Si O O O O Si O O Si Si Si O Si Si O O O O Hf Hf O Hf Hf O O O Hf Hf O O O O O O O O O O Hf O O O Hf Hf Hf O O O O O O Hf O Hf O O O O O O O O O Hf Hf Hf O O O Hf O O O Hf O O Hf Hf Hf O O Hf O O Hf O O Hf O Hf O In O In O In O Lu O O In O O Lu In O In O O O", "tags": "10001011111010010011000010101010111011110000100001011100011010100010011012111211221212221212222112122111222112121122222121111112121121222211112211111111111111111111", "positions_angstrom": [[10.144, 0.163, 9.89], [2.773, 7.508, 6.189], [5.548, 6.995, 6.993], [3.584, 1.217, 7.934], [2.433, 1.395, 10.335], [3.217, 6.475, 8.699], [10.439, 4.779, 10.621], [2.549, 2.776, 12.737], [4.808, 0.371, 10.202], [6.083, 10.021, 10.778], [8.451, 2.47, 9.222], [2.497, 7.604, 7.788], [1.91, 3.13, 14.231], [8.548, 8.969, 6.031], [0.393, 4.509, 6.767], [9.516, 9.993, 12.6], [6.854, 7.806, 7.505], [10.115, 5.268, 9.13], [3.837, 1.502, 9.538], [7.946, 9.953, 14.661], [9.142, 8.653, 8.601], [6.147, 5.694, 6.231], [2.276, 0.732, 5.801], [8.913, 0.657, 7.568], [1.016, 3.576, 10.685], [10.33, 0.14, 5.424], [2.374, 2.063, 15.398], [8.212, 4.478, 7.475], [9.818, 0.47, 11.41], [4.796, 1.503, 5.651], [9.035, 4.239, 11.227], [2.027, 4.667, 6.721], [2.843, 6.712, 10.246], [8.689, 1.694, 11.635], [4.248, 3.053, 9.926], [0.05, 9.358, 9.021], [5.535, 4.037, 9.767], [2.656, 4.616, 14.519], [6.414, 10.359, 12.363], [2.023, 7.801, 12.478], [6.69, 4.342, 6.932], [7.545, 0.778, 5.307], [4.416, 7.71, 6.036], [2.776, 3.269, 6.311], [6.753, 0.306, 13.916], [5.593, 3.934, 8.074], [2.401, 5.958, 5.753], [9.656, 5.201, 7.583], [9.346, 6.672, 6.972], [7.536, 5.269, 14.947], [8.824, 0.057, 6.036], [1.704, 2.314, 11.438], [1.521, 7.31, 11.038], [0.853, 8.404, 10.058], [1.202, 10.078, 6.129], [2.55, 5.073, 8.209], [4.798, 6.534, 8.353], [0.501, 6.076, 11.386], [5.605, 5.539, 10.443], [6.364, 1.635, 6.064], [6.618, 3.25, 10.716], [6.475, 1.238, 7.647], [8.191, 2.955, 10.749], [3.366, 1.736, 6.418], [7.773, 1.135, 8.63], [0.888, 9.844, 7.719], [5.947, 6.886, 11.396], [8.456, 7.984, 7.297], [6.737, 3.186, 5.819], [5.808, 8.397, 10.664], [7.314, 0.089, 9.821], [1.851, 8.677, 5.535], [3.967, 2.74, 19.513], [4.324, 2.196, 23.267], [6.923, 1.559, 16.878], [7.892, 4.031, 19.406], [4.459, 9.151, 19.355], [2.573, 1.047, 23.691], [9.69, 4.721, 19.999], [5.822, 7.624, 19.641], [2.571, 10.113, 22.163], [6.076, 10.112, 22.162], [0.585, 1.312, 12.063], [4.324, 3.448, 21.685], [6.497, 7.773, 15.513], [6.076, 8.739, 23.632], [9.574, 8.738, 23.643], [7.835, 8.7, 21.68], [5.016, 3.38, 15.665], [2.572, 6.3, 23.692], [8.742, 2.133, 19.319], [4.324, 0.724, 21.876], [9.571, 4.858, 22.168], [7.823, 5.976, 21.872], [6.075, 1.047, 23.69], [3.344, 1.478, 17.874], [7.715, 8.346, 19.602], [4.323, 7.446, 23.264], [3.851, 4.938, 16.312], [0.816, 8.7, 21.68], [7.826, 3.45, 21.683], [0.485, 9.026, 17.275], [6.331, 10.022, 20.011], [2.37, 2.003, 20.29], [0.823, 0.727, 21.874], [2.57, 4.859, 22.17], [4.322, 5.974, 21.877], [0.487, 2.237, 19.76], [6.128, 4.787, 20.054], [6.075, 3.488, 23.638], [0.674, 7.237, 19.126], [7.826, 0.727, 21.872], [0.305, 3.1, 14.171], [7.76, 4.305, 17.446], [0.823, 3.449, 21.688], [2.57, 8.739, 23.632], [6.074, 6.298, 23.69], [7.826, 2.194, 23.265], [6.074, 4.86, 22.167], [7.396, 6.287, 16.732], [4.325, 8.699, 21.68], [5.876, 2.127, 19.387], [8.159, 6.746, 18.556], [7.256, 0.906, 18.699], [1.958, 5.634, 17.168], [8.02, 9.529, 17.886], [0.835, 3.415, 18.325], [7.825, 7.446, 23.263], [0.719, 0.635, 18.579], [9.569, 3.486, 23.641], [0.747, 9.163, 19.448], [1.671, 0.654, 16.752], [0.82, 7.447, 23.264], [5.143, 9.92, 17.62], [9.57, 6.294, 23.692], [9.574, 10.108, 22.165], [9.574, 1.043, 23.693], [0.821, 5.975, 21.876], [9.132, 9.35, 16.23], [2.706, 5.005, 20.068], [9.429, 9.678, 20.084], [1.072, 5.311, 18.988], [2.574, 3.489, 23.643], [0.823, 2.193, 23.27], [3.974, 4.126, 18.113], [4.613, 5.957, 19.187], [5.003, 6.78, 12.705], [3.16, 6.447, 13.452], [3.505, 7.652, 18.424], [4.806, 1.376, 16.435], [9.023, 7.458, 15.649], [7.103, 3.316, 15.586], [7.413, 1.819, 14.042], [3.539, 7.015, 15.43], [2.018, 7.684, 16.863], [2.8, 9.618, 16.157], [5.438, 5.955, 17.107], [9.611, 1.34, 13.931], [4.785, 8.79, 15.85], [5.351, 0.133, 14.773], [7.701, 7.117, 13.912], [2.609, 9.749, 20.026], [10.345, 0.474, 15.712], [7.48, 6.853, 11.95]]}, "structure_after_r2SCAN": {"cell_angstrom": [10.5, 10.5, 29.0], "elements": "O Si Si O O Si Si O O Si O O Si O O O O O Si O O O O O O O O O Si O O Si O O O Si Si O O O Si O O O Si O O Si O O Si Si Si O Si O O O O Si O O Si Si Si O Si Si O O O O Hf Hf O Hf Hf O O O Hf Hf O O O O O O O O O O Hf O O O Hf Hf Hf O O O O O O Hf O Hf O O O O O O O O O Hf Hf Hf O O O Hf O O O Hf O O Hf Hf Hf O O Hf O O Hf O O Hf O Hf O In O In O In O Lu O O In O O Lu In O In O O O", "tags": "10001011111010010011000010101010111011110000100001011100011010100010011012111211221212221212222112122111222112121122222121111112121121222211112211111111111111111111", "positions_angstrom": [[10.146, 0.138, 9.918], [2.773, 7.508, 6.189], [5.548, 6.995, 6.993], [3.584, 1.217, 7.934], [2.408, 1.39, 10.335], [3.217, 6.475, 8.699], [10.409, 4.77, 10.62], [2.475, 2.853, 12.697], [4.782, 0.392, 10.154], [6.042, 10.039, 10.73], [8.446, 2.476, 9.209], [2.497, 7.604, 7.788], [1.76, 3.274, 14.133], [8.548, 8.969, 6.031], [0.393, 4.509, 6.767], [9.417, 9.998, 12.626], [6.854, 7.806, 7.505], [10.115, 5.268, 9.13], [3.806, 1.524, 9.532], [7.731, 10.254, 14.625], [9.142, 8.653, 8.601], [6.147, 5.694, 6.231], [2.276, 0.732, 5.801], [8.913, 0.657, 7.568], [0.926, 3.519, 10.643], [10.33, 0.14, 5.424], [2.232, 2.229, 15.329], [8.212, 4.478, 7.475], [9.801, 0.44, 11.441], [4.796, 1.503, 5.651], [8.984, 4.263, 11.211], [2.027, 4.667, 6.721], [2.842, 6.691, 10.248], [8.681, 1.7, 11.606], [4.214, 3.071, 9.916], [0.05, 9.358, 9.021], [5.515, 4.036, 9.761], [2.416, 4.79, 14.398], [6.32, 10.415, 12.305], [1.96, 7.903, 12.402], [6.69, 4.342, 6.932], [7.545, 0.778, 5.307], [4.416, 7.71, 6.036], [2.776, 3.269, 6.311], [6.527, 0.519, 13.822], [5.593, 3.934, 8.074], [2.401, 5.958, 5.753], [9.656, 5.201, 7.583], [9.346, 6.672, 6.972], [7.359, 5.5, 14.861], [8.824, 0.057, 6.036], [1.648, 2.297, 11.424], [1.5, 7.303, 11.001], [0.842, 8.354, 9.99], [1.202, 10.078, 6.129], [2.55, 5.073, 8.209], [4.798, 6.534, 8.353], [0.526, 6.042, 11.384], [5.599, 5.537, 10.424], [6.364, 1.635, 6.064], [6.59, 3.232, 10.699], [6.475, 1.238, 7.647], [8.168, 2.962, 10.729], [3.366, 1.736, 6.418], [7.773, 1.135, 8.63], [0.888, 9.844, 7.719], [5.916, 6.917, 11.339], [8.456, 7.984, 7.297], [6.737, 3.186, 5.819], [5.752, 8.423, 10.601], [7.305, 0.09, 9.809], [1.851, 8.677, 5.535], [3.622, 2.938, 19.378], [3.944, 2.376, 23.115], [6.45, 1.82, 16.653], [7.41, 4.003, 19.294], [4.112, 9.365, 19.203], [2.193, 1.228, 23.539], [9.284, 4.75, 19.827], [5.482, 7.846, 19.477], [2.191, 10.293, 22.012], [5.696, 10.292, 22.01], [0.566, 1.279, 12.089], [3.943, 3.629, 21.533], [6.29, 7.999, 15.385], [5.696, 8.919, 23.48], [9.194, 8.918, 23.491], [7.454, 8.881, 21.528], [4.713, 3.694, 15.455], [2.191, 6.48, 23.54], [8.349, 2.166, 19.063], [3.944, 0.904, 21.724], [9.191, 5.038, 22.016], [7.443, 6.157, 21.72], [5.694, 1.227, 23.538], [3.096, 1.636, 17.793], [7.378, 8.588, 19.446], [3.943, 7.626, 23.112], [3.558, 5.184, 16.209], [0.435, 8.88, 21.528], [7.446, 3.631, 21.531], [0.257, 9.238, 17.154], [5.946, 10.257, 19.872], [1.989, 2.239, 20.121], [0.442, 0.908, 21.723], [2.19, 5.04, 22.018], [3.942, 6.154, 21.725], [0.087, 2.444, 19.594], [5.754, 5.016, 19.922], [5.695, 3.668, 23.486], [0.315, 7.392, 18.955], [7.446, 0.907, 21.72], [0.163, 3.206, 14.042], [7.362, 4.511, 17.359], [0.442, 3.629, 21.536], [2.189, 8.92, 23.48], [5.693, 6.479, 23.539], [7.446, 2.374, 23.114], [5.693, 5.041, 22.015], [7.088, 6.48, 16.64], [3.944, 8.879, 21.528], [5.636, 2.464, 19.272], [7.932, 7.094, 18.347], [6.77, 1.048, 18.414], [1.634, 5.827, 17.016], [7.736, 9.784, 17.731], [0.492, 3.555, 18.114], [7.445, 7.626, 23.111], [0.389, 0.795, 18.484], [9.189, 3.666, 23.49], [0.411, 9.307, 19.335], [1.385, 0.818, 16.713], [0.44, 7.628, 23.113], [4.925, 10.161, 17.512], [9.19, 6.475, 23.54], [9.194, 10.288, 22.014], [9.193, 1.223, 23.541], [0.441, 6.155, 21.724], [8.902, 9.55, 16.134], [2.302, 5.196, 19.897], [9.091, 9.813, 19.951], [0.671, 5.466, 18.797], [2.193, 3.669, 23.491], [0.442, 2.374, 23.118], [3.664, 4.322, 17.975], [4.241, 6.178, 19.081], [4.967, 6.818, 12.645], [3.101, 6.541, 13.342], [3.172, 7.874, 18.261], [4.356, 1.665, 16.131], [8.865, 7.692, 15.502], [6.794, 3.558, 15.412], [7.159, 2.048, 13.862], [3.316, 7.222, 15.301], [1.737, 7.87, 16.676], [2.566, 9.836, 16.067], [5.131, 6.21, 17.013], [9.393, 1.503, 13.846], [4.569, 9.011, 15.754], [5.079, 0.339, 14.59], [7.594, 7.331, 13.829], [2.261, 9.928, 19.884], [10.117, 0.688, 15.636], [7.446, 6.927, 11.884]]}, "run_times": ["melt and quench of 2 cells with the learned potential PET-MAD, 64 runs (164 atoms): 2,206 to 5,253 s each on 4 vCPUs (AMD EPYC, Intel Xeon).", "r²SCAN relaxation, 128 runs (164 atoms): 121 to 874 s each on 16 vCPUs (AMD EPYC, Intel Xeon).", "HSE06 single point, 4 runs (164 atoms): 380 to 559 s each on 16 vCPUs (AMD EPYC)."]}